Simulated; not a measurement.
{"formula": "BaSe", "space_group": "Fm-3m", "property": "the elastic constants, and the bulk, shear and Young's moduli", "method": {"name": "small strains, starting from the crystal as relaxed in revTPSS", "program": "VASP 6.6.1", "run_in": "revTPSS", "as_run": ["VASP strained the relaxed crystal, in revTPSS."], "in_general": "The cell is strained slightly along each independent direction, its atoms are relaxed, and the elastic constants are read from the stresses, in the ground state's own method and magnetic order. The moduli are Hill's means for a dense polycrystal at 0 K. They say how a perfect crystal gives at first, and nothing of when it yields or breaks. Our DFT code, VASP or ABINIT gives the forces and stresses, and our own scripts fit the constants to them. Outside our DFT code they also relax the atoms, and they correct VASP's stress for its cutoff."}, "notes": ["VASP strained the relaxed crystal, in revTPSS."], "values": {"bulk_modulus_in_GPa": 38, "shear_modulus_in_GPa": 22, "Young's_modulus_in_GPa": 56}, "structure": {"cell": {"a": 6.632}, "sites": [["Ba", "4a", 0, 0, 0], ["Se", "4b", 0.5, 0.5, 0.5]], "relaxed_in": "revTPSS", "starting_structure": "a measured one from the Crystallography Open Database"}, "notes_on_the_results": {"notes": ["Elastic constants in GPa (atoms relaxed under strains of about 1%): C₁₁ = 87.6, C₁₂ = 12.8, C₄₄ = 15.4.", "A polycrystal, by Hill's mean: bulk modulus 37.7 GPa, shear modulus 22.1 GPa, Young's modulus 55.6 GPa, Poisson's ratio 0.25."]}, "run_times": {"this_calculation": ["The learned potential PET-OMat, finite-difference Hessian to precondition DFT's relaxation, 2 runs (2 atoms): 1 s each on 4 vCPUs (AMD EPYC).", "VASP, revTPSS relaxation in a fixed cell for the elastic constants, 2 runs (2 atoms, 6×6×6 k-mesh, 1 step): 34 to 35 s each on 4 vCPUs (Intel Xeon).", "Together these used 4.7 vCPU-minutes."]}}